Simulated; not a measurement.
{"formula": "AgBi5Te8", "space_group": "F-43m", "property": "surface energy and band edges", "of": {"face": "(1 1 1)", "terminations": ["Bi, with Ag at 0.80 Å beneath it as cut", "Bi, with 4 Te at 0.99 Å beneath it as cut"]}, "method": {"name": "r²SCAN+rVV10 on a slab", "program": "dft"}, "notes": ["The cut breaks 5.6 Bi–Te (2.98 to 3.17 Å) and 1.4 Ag–Te (2.82 Å) bonds per nm², for the two new faces together.", "The slab's two sides differ, so its energy and stress are their means, and any pair of numbers is in the order of the terminations.", "The slab is bare and stoichiometric. A learned potential (PET-OMat) chose its cut.", "The values leave out spin–orbit coupling.", "The remaining notes are on the crystal's structure and ground state.", "The ground state's two gaps alone don't show whether spin–orbit coupling has inverted the bands.", "r²SCAN+rVV10 puts Cu's and Ag's filled d levels too high, so such a compound's gap is typically 0.6 to 1.1 eV too narrow, and can close.", "With spin–orbit coupling a gap in r²SCAN+rVV10 is usually too narrow, unless the bands are inverted, so it needn't be nearer the real one than the gap without."], "caution": "Some of these results are doubtful; see the notes after them.", "structure": {"cell": {"a": 12.811}, "sites": [["Ag", "4a", 0, 0, 0], ["Bi", "4c", 0.25, 0.25, 0.25], ["Bi", "16e", 0.6308, 0.6308, 0.6308], ["Te", "16e", 0.3843, 0.3843, 0.3843], ["Te", "16e", 0.8728, 0.8728, 0.8728]], "relaxed_in": "r²SCAN+rVV10", "starting_structure": "a calculated one from the Alexandria database", "slab": {"atoms": 42, "thickness_A": 22.2, "surface_cell": {"a": 9.06, "b": 9.06, "gamma": 120.0}}}, "values": {"mean_surface_energy_J_per_m2": null, "ionisation_energy_eV": null, "electron_affinity_eV": null}, "ground_state": {"method": "r²SCAN+rVV10", "program": "dft", "energy_above_hull_meV_per_atom": 90, "magnetic_order": "none"}, "notes_on_the_results": {"notes": ["As cut, the slab has an electric field inside, from a polar cut or from charge that passes between its sides, and it wasn't relaxed. Another termination of this face needn't have one. Such a field tilts a slab's levels, and makes its energy depend on its thickness. So its figures are unreliable, and none is given as a value."], "on_the_method": {"known_error": "None applies, since it gives no value."}}, "run_times": {"this_property": ["The learned potential PET-OMat, first guess at the structure, which DFT may not use (14 atoms): 9 s on 4 vCPUs (AMD EPYC).", "The learned potential PET-OMat, screening and relaxations of candidate slabs, 5 runs (at most 128 atoms): from 69 s (1 face) to 5.8 min (8 faces) on 16 vCPUs (AMD EPYC), summing to 13 min.", "r²SCAN+rVV10 single point, 18 runs: from 7 s (14 atoms, 36 k-points) to 7.5 min (168 atoms, 4 k-points, cell with vacuum) on 16 vCPUs, summing to 43 min.", "r²SCAN+rVV10 single point, 5 runs (14 atoms): from 17 s (36 k-points) to 35 s (96 k-points) on 4 vCPUs, summing to 2.2 min.", "r²SCAN+rVV10 relaxation in a fixed cell, 5 runs (cell with vacuum): from 48 s (42 atoms, 4 k-points, 9 steps) to 41 min (168 atoms, 2 k-points, 25 steps) on 16 vCPUs, summing to 57 min.", "r²SCAN+rVV10 single point with band energies (70 atoms, 12 k-points, bands at 12 k-points, cell with vacuum): 2.4 min on 16 vCPUs (AMD EPYC).", "r²SCAN+rVV10 single point with band energies (168 atoms, 4 k-points, bands at 10 k-points, cell with vacuum): 20 min on 32 vCPUs (Intel Xeon).", "r²SCAN+rVV10 single point with band energies, 2 runs (14 atoms, bands at 1 k-point): 11 s (16 k-points) and 14 s (3×3×3 k-mesh) on 4 vCPUs (Intel Xeon).", "HSE06 single point with band energies (14 atoms, 3×3×3 k-mesh, bands at 4 k-points): 43 s on 16 vCPUs (AMD EPYC).", "Together these used 42 vCPU-hours.", "These runs were for 8 cuts of its faces together."]}}